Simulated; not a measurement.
{"formula": "BaMgO2", "space_group": "P4/nmm", "property": "point defect", "of": {"defect": "Ba on Mg's site"}, "method": {"name": "r²SCAN supercell at one k-point, searched from several starting structures in PBEsol, relaxed in VASP, given its energies by single points in our DFT code, corrected for its size, and set against HSE06's band edges", "program": "VASP 6.6.1 for the supercells' structures, with our DFT code for their energies, our DFT code for the band edges and the permittivity, and pydefect 0.10.1 for the correction", "known_error": "This sort of defect wasn't checked systematically, but donors' levels deeper than 0.1 eV were 0.4 eV from measured ones on average, and anion vacancies' 0.6 eV; formation energies were 0.5 eV off for Schottky and Frenkel pairs, nearly all in halides, and a like calculation of neutral oxygen vacancies was 0.8 eV off. All those tests but the oxygen vacancies' had VASP's energies for the supercells, and not our DFT code's. The cells weren't relaxed again in our DFT code, which would usually change the energies only slightly."}, "notes": ["Charges from +2 to −2 were calculated, in a supercell of 64 atoms whose images lie 11.1 Å apart. There, at one mean-value k-point, away from Γ, VASP relaxed 17 defect structures with PBEsol, and then, with r²SCAN, the best at each charge that the defect held. A relaxation stops, often at its first step in the second functional, once it is predicted to gain under 4 meV more in the first or 8 meV in the second, and that gain is counted. One that runs out of steps may have up to 50 meV left. The size correction (after Kumagai and Oba) uses a static permittivity of 19.3 to 19.4 by axis.", "An electron that might trap itself beside it wasn't sought. Only the nearest neighbours are listed, so longer bonds may be left out. HSE06 often makes so wide a gap too narrow, by a few tenths of an eV or, in the widest, by over 2 eV, so levels may lie further from one edge or both than is given, and one just inside the true gap may be missed. The edges' error also passes into the formation energies of charged states, and of those with a shallow or localised carrier.", "The remaining notes are on the crystal's structure and ground state.", "The gap in r²SCAN is typically 20 to 30% too narrow, by our tests."], "caution": "Some of these results are doubtful; see the notes after them.", "structure": {"origin_choice": 2, "cell": {"a": 3.935, "c": 7.799}, "sites": [["Ba", "2c", 0.25, 0.25, 0.3227], ["Mg", "2c", 0.25, 0.25, 0.921], ["O", "2a", 0.75, 0.25, 0], ["O", "2c", 0.25, 0.25, 0.6609]], "relaxed_in": "r²SCAN", "starting_structure": "a calculated one from the Alexandria database"}, "values": {"host_band_gap_eV": 4.19, "stable_charges": null, "transition_levels": null, "formation_energy_with_fermi_level_at_valence_band_top_eV": {"0": 2.3}, "formation_energy_with_fermi_level_in_mid_gap_eV": 2.3, "growth_for_these_energies": {"favours_the_defect": "most", "chemical_potentials_from_elements_at_0_K_eV": {"Ba": 0.0, "Mg": -0.43}, "in_equilibrium_with": ["the phases into which the crystal would decompose, in its place", "solid BaO from the Materials Project", "solid MgO from the Materials Project"]}}, "ground_state": {"method": "r²SCAN", "program": "our DFT code", "energy_above_hull_meV_per_atom": 35, "magnetic_order": "none"}, "notes_on_the_results": {"notes": ["Aligned by the mean electrostatic potential, HSE06's valence-band top lies 0.80 eV below r²SCAN's, and its conduction-band bottom 0.25 eV above r²SCAN's, whose gap is 3.14 eV with the supercell's settings. Unless it is said below, a deep level stays put while those edges move, so its depth changes by that edge's shift.", "The formation energies and levels are from single points in our DFT code with r²SCAN, at the same k-point, on the structures that VASP relaxed: the perfect cell's and the defect's at charges of +2, +1, 0 and −2, and also as the trapped hole distorts it. The elements' energies are our DFT code's too, as the chemical potentials are. The structures, the spins, the orbitals that decide which states count and the relaxation that follows a capture are VASP's. So are r²SCAN's own gap and band edges above, and the energy by which the perfect crystal traps a carrier, which therefore compares only roughly with the energies here.", "At a charge of 0, it has 5 O at 2.38 to 2.46 Å, where Mg had 5 O at 2.03 to 2.06 Å. At a charge of +1 the defect has the localised hole. It is shared by two O, which close from 2.75 to 2.51 Å and hold 40% and 38% of its orbital.", "At a charge of +2 it or the atoms near it can rearrange, but the best such structure that was found didn't come out stable: it has 5 O at 2.46 to 2.54 Å, where Mg had 5 O at 2.03 to 2.06 Å, and lies 0.4 Å off the site, and one O atom has moved 3.4 Å off its site, and two O have formed a bond of 1.46 Å.", "These energies put the crystal 35 meV per atom above its competing phases of other formulas, so it is taken as level with them, which narrows the chemical potentials' range or fixes them.", "The following capture's numbers are only for information, and aren't settled, since the energy of one of its two charges isn't. At a charge of +1 the defect can capture an electron from the conduction-band bottom, which frees 3.38 eV. The atoms then move, by 2.0 amu^½ Å in mass-weighted distance, and give 1.22 eV to phonons, so the emission peaks at 2.16 eV. Of that relaxation, 0.49 eV is the correction for the cell's size, mostly for the ions' polarisation beyond it. The motion and its forces are only those within the cell. By the forces that set off that motion, the phonons' mean energy is 57 meV, and so the Huang–Rhys factor is 21. That makes the band 0.62 eV wide at half its height in the cold, and 0.69 eV at 300 K. The two states' parabolas cross 0.96 eV up, which is the classical barrier to capture without light. Any error in HSE06's gap passes into these energies. Stiff modes rule the phonons' mean energy, so the Huang–Rhys factor is a lower bound. In our tests in GaN, this method's emission peaks were 0.15 to 0.9 eV too low.", "Where this defect's charge is +2 or +1, an atom has left its site, or a carrier lies some way off, so the defect has no clear centre. The size correction's point charge is then put at whichever of several places, among the defect's parts, makes the correction largest. One point charge describes so extended a defect only roughly, so those energies and their levels are less sure.", "A hole traps itself beside it by 0.82 eV, and in the perfect crystal by 0.67 eV, both by VASP, so the defect hardly binds it, and the energy and levels at a charge of +1 aren't counted.", "These numbers aren't settled, and are only for information. A localised carrier's energy is from an orbital of the distorted cell without it, and moves with its band edge from r²SCAN to HSE06. Counted from the valence-band top, the runs put the level (+1/0) at 0.81 eV.", "With the Fermi level at the valence-band top, the formation energy is 11.99 eV at a charge of −2. By these runs that charge is never stable, and in a larger cell the defect may not keep it.", "O₂ is taken as no richer than at 1000 K and 1 bar, and all else is at 0 K. The supercell's shape and volume were held, and the strain around this Ba reaches its images, so the formation energies may be too high or too low.", "Any figure here that rests on the energy at a charge of −2 may be only rough. The size correction takes the defect for one point charge, which fits at least one of its states there poorly.", "With two or more holes, this defect may have a lower structure than the search found, since the atoms around it can then bond or move in more ways than were tried. So the values that this is likeliest to change aren't given, and the others are for the structures that were found."]}, "run_times": {"this_property": ["Our DFT code, r²SCAN single point (8 atoms, 64 k-points): 3 s on 4 vCPUs (AMD EPYC).", "Our DFT code, HSE06 single point with band energies (8 atoms, 75 k-points, bands at 3 k-points): 34 s on 16 vCPUs (Intel Xeon).", "Our DFT code, r²SCAN single point with band energies (8 atoms, 144 k-points, bands at 4 k-points): 4 s on 4 vCPUs (AMD EPYC).", "Our DFT code, r²SCAN DFPT Γ-point phonons, permittivity and Born charges with their ground state (8 atoms, 64 k-points, further k-points of its own for the field's response): 36 s on 4 vCPUs (AMD EPYC).", "pydefect, finite-size charge corrections, 23 runs: 2 to 4 s each on 4 vCPUs (Intel Xeon), summing to 51 s.", "Our DFT code, r²SCAN single point, 6 runs (64 atoms, 1 k-point): from 43 s to 97 s (spin-polarised, charged cell) on 4 vCPUs (Intel Xeon), summing to 5.8 min.", "Our DFT code, r²SCAN single point with band energies (8 atoms, 144 k-points, bands at 18 k-points): 21 s on 4 vCPUs (Intel Xeon).", "Its runs, timed or not, include those on the perfect crystal, and any on an element, but not those behind its hull of competing phases."]}}